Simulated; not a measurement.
{"formula": "Zr3Al", "space_group": "Pm-3m", "property": "the elastic constants, and the bulk, shear and Young's moduli", "method": {"name": "small strains, starting from the crystal as relaxed in SCAN", "program": "VASP 6.6.1", "run_in": "SCAN", "as_run": ["VASP strained the relaxed crystal, in SCAN."], "in_general": "The cell is strained slightly along each independent direction, its atoms are relaxed, and the elastic constants are read from the stresses, in the ground state's own method and magnetic order. The moduli are Hill's means for a dense polycrystal at 0 K. They say how a perfect crystal gives at first, and nothing of when it yields or breaks. Our DFT code, VASP or ABINIT gives the forces and stresses, and our own scripts fit the constants to them. Outside our DFT code they also relax the atoms, and they correct VASP's stress for its cutoff."}, "notes": ["VASP strained the relaxed crystal, in SCAN."], "values": {"bulk_modulus_in_GPa": 101, "shear_modulus_in_GPa": 57, "Young's_modulus_in_GPa": 144}, "structure": {"cell": {"a": 4.376}, "sites": [["Zr", "3c", 0, 0.5, 0.5], ["Al", "1a", 0, 0, 0]], "relaxed_in": "SCAN", "starting_structure": "a calculated one from the Materials Project"}, "notes_on_the_results": {"notes": ["Elastic constants in GPa (atoms relaxed under strains of about 2%): C₁₁ = 151, C₁₂ = 75.9, C₄₄ = 75.1.", "A polycrystal, by Hill's mean: bulk modulus 101 GPa, shear modulus 56.9 GPa, Young's modulus 144 GPa, Poisson's ratio 0.26."]}, "run_times": {"this_calculation": ["The learned potential PET-OMat, finite-difference Hessian to precondition DFT's relaxation, 2 runs (4 atoms): 1 s each on 4 vCPUs (Intel Xeon).", "VASP, SCAN relaxation in a fixed cell for the elastic constants, 2 runs (4 atoms, 17×17×17 k-mesh, 1 step): 4.8 to 5.8 min each on 16 vCPUs.", "Together these used 2.8 vCPU-hours."]}}